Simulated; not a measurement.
{"formula": "Cs2Ga2O(BO3)2", "space_group": "P2_1/c", "property": "band gap", "method": {"name": "HSE06, without phonons or spin–orbit coupling, but for the values that name the coupling", "program": "dft", "known_error": "In our tests on crystals other than halides to which it gave 4 to 6 eV, HSE06 missed 14 measured band gaps by 0.4 eV on average, nearly always too narrow, and 28 edges of absorption by as much, either way."}, "structure": {"cell": {"a": 8.83, "b": 8.082, "c": 12.222, "beta": 103.58}, "sites": [["Cs", "4e", 0.0348, 0.1218, 0.1312], ["Cs", "4e", 0.4269, 0.6183, 0.846], ["Ga", "4e", 0.1864, 0.5605, 0.1308], ["Ga", "4e", 0.339, 0.1099, 0.8885], ["B", "4e", 0.1466, 0.1122, 0.4234], ["B", "4e", 0.332, 0.6475, 0.5641], ["O", "4e", 0.0204, 0.013, 0.3783], ["O", "4e", 0.1835, 0.2348, 0.3567], ["O", "4e", 0.203, 0.7223, 0.5876], ["O", "4e", 0.2412, 0.0833, 0.5283], ["O", "4e", 0.3112, 0.0068, 0.0164], ["O", "4e", 0.3114, 0.532, 0.2703], ["O", "4e", 0.4749, 0.7242, 0.5925]], "relaxed_in": "r²SCAN", "starting_structure": "a measured one from the Crystallography Open Database"}, "values": {"band_gap_eV": 5.74, "gap_type": "direct", "valence_top_at": "Γ", "conduction_bottom_at": "Γ", "least_direct_gap_eV": 5.74, "band_gap_with_spin_orbit_eV": 5.74}, "ground_state": {"method": "r²SCAN", "program": "dft", "energy_above_hull_meV_per_atom": 0, "band_gap_eV": 4.61, "magnetic_order": "none"}, "notes_on_the_results": {"notes": ["Spin–orbit coupling doesn't change the gap in r²SCAN on this structure, and so is taken not to change HSE06's."]}, "run_times": {"this_property": ["HSE06 single point with band energies (52 atoms, 8 k-points, bands at 4 k-points): 38 s on 32 vCPUs (AMD EPYC).", "r²SCAN+SOC single point with band energies (52 atoms, 12 k-points, with a search for the band edges over many further k-points): 65 s on 16 vCPUs (AMD EPYC).", "Together these used 38 vCPU-minutes.", "Of these, the runs added for a study of the band edges with spin–orbit coupling (methods run: r²SCAN+SOC) used 17 vCPU-minutes.", "A calculation may also rest on runs that weren't added for it."]}}